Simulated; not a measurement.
{"formula": "Ba3Te2F2", "space_group": "C2/m", "property": "electric field gradients and quadrupole couplings", "method": {"name": "r²SCAN+rVV10", "program": "dft", "known_error": "In our tests on 74 crystals, 83 quadrupole couplings of various elements lay typically 10% from the measured ones, and within 25% four times in five, though small ones can be far off."}, "notes": ["The gradients are for atoms at rest. Vzz is the tensor's principal value of largest size. A coupling is the size of eQVzz/h, for the isotope's tabulated quadrupole moment Q (Stone, IAEA, INDC(NDS)-0833, 2021). A site's number counts its element's sites in the structure's order.", "Spin–orbit coupling is left out, which can move the gradients at and beside Te. In our tests it moved some heavy elements' by next to nothing, and Bi's in Bi₂Se₃ by over half.", "The remaining notes are on the crystal's structure and ground state.", "The gap in r²SCAN+rVV10 is typically 20 to 30% too narrow, by our tests.", "With spin–orbit coupling a gap in r²SCAN+rVV10 is usually too narrow, so it needn't be nearer the real one than the gap without."], "values": {"sites": {"Ba1": {"Vzz_1e21_V_per_m2": -2.22, "asymmetry": 0.78, "Vzz_axis": "along a", "isotope": "137Ba", "quadrupole_coupling_size_MHz": 12.7, "highest_NQR_line_MHz": 6.94}, "Ba2": {"Vzz_1e21_V_per_m2": 10.5, "asymmetry": 0.17, "Vzz_axis": "at 69° to its shortest bond (to F)", "isotope": "137Ba", "quadrupole_coupling_size_MHz": 60.0, "highest_NQR_line_MHz": 30.1}, "Te": {"Vzz_1e21_V_per_m2": 6.57, "asymmetry": 0.15}, "F": {"Vzz_1e21_V_per_m2": -0.9, "asymmetry": 0.01}}}, "structure": {"cell": {"a": 13.564, "b": 4.586, "c": 8.352, "beta": 123.04}, "sites": [["Ba", "2a", 0, 0, 0], ["Ba", "4i", 0.1822, 0, 0.7314], ["Te", "4i", 0.4325, 0, 0.6601], ["F", "4i", 0.2138, 0, 0.0803]], "relaxed_in": "r²SCAN+rVV10", "starting_structure": "a calculated one from the Alexandria database"}, "ground_state": {"method": "r²SCAN+rVV10", "program": "dft", "energy_above_hull_meV_per_atom": 82, "magnetic_order": "none"}, "run_times": {"this_property": ["r²SCAN+rVV10 single point with electric field gradients (7 atoms, 192 k-points): 20 s on 4 vCPUs (AMD EPYC)."]}}